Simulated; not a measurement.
{"material": "amorphous SiO₂/largely crystalline HfO₂ with an oxide layer of 50% Ba and 50% Te", "family": "dipole layers between amorphous silica and largely crystalline hafnia", "design": {"dopant": "Te", "codopant": "Ba", "share": 50}, "added_cations_1e14_per_cm2": {"Ba": 3.63, "Te": 3.63}, "method": "Learned potentials made this structure. NEP89 quenched the two films, and PET-MAD relaxed them, and then, with every mass set to 25 u, melted the middle of the stack at 5000 K, held it at 3200 K for 4.5 ps, cooled it to 1400 K in 9 ps and then to 100 K, and relaxed it. r²SCAN at 500 eV (PAW, Γ point, dipole correction) then relaxed it for up to 12 steps, towards 0.12 eV/Å. Atoms tagged 0 stayed where the potentials put them, and those tagged 2 moved as one body. The undoped stacks' and crystalline oxides' values were calculated beforehand in the DFT code, with the same PAW files. A threshold shift is the vacuum step of a blank, which is the same stack with a layer of HfO₂, less this stack's.", "check_against_measurements": "This method missed its check: for six elements, differences between mean shifts were 0.32 V off, where 0.25 was allowed and predicting no change gives 0.44. That supports a large change's direction, and not its size. The other quantities are unchecked. No measured shift was compared for Ba. No measured shift was compared for Te.", "limits": "There is no silicon channel, gate metal or fixed charge, and the layer was put at the interface by hand. The potentials have no explicit long-range electrostatics. PET-MAD's energies favour large dipoles more than r²SCAN's do, so it probably exaggerates differences between layers. The slab's free faces can set its gap. The melt's height is fixed by an assumed volume for each oxide, which the added thickness mostly repeats.", "note": "This is one small glass. Its step scatters from glass to glass by 0.6 to 1.2 V, depending on the layer, so only the mean of many is a prediction. A state's shares are as the DFT code divides it among the atoms, and another division would give other shares.", "zero_of_the_shifts": "The blank only adds HfO₂ to HfO₂, which should shift nothing, yet its vacuum step lies 0.26 ± 0.05 V from that of the stack with no layer, for an unknown cause. So the zero of these shifts is unsure by about that much, and those from the blank were mostly more negative than the measured ones.", "threshold_shift_of_all_cells_V": {"mean": -1.042, "standard_error": 0.08, "cells": 127, "mean_from_the_stack_with_no_layer": -0.766}, "r2SCAN": {"vacuum_step_hafnia_less_silica_eV": -1.002, "slab_gap_eV": 3.306, "highest_filled_state_shares": {"Si": 0.01, "O": 0.78, "Hf": 0.02, "Te": 0.18, "Ba": 0.01}, "lowest_empty_state_shares": {"Si": 0.02, "O": 0.45, "Hf": 0.01, "Te": 0.5, "Ba": 0.03}, "threshold_shift_V": -0.478, "largest_force_left_eV_per_angstrom": 0.096, "dopants": {"Ba": {"effective_coordination_number": 4.6, "oxygen_bond_angstrom": 2.649, "share_of_its_oxygens_on_Si": 0.8, "share_of_its_oxygens_on_Hf": 0.13}, "Te": {"effective_coordination_number": 3.05, "oxygen_bond_angstrom": 1.911, "share_of_its_oxygens_on_Si": 0.25, "share_of_its_oxygens_on_Hf": 0.5}}, "Si_O_Si_bridges": 41, "oxygens_on_one_Si": 14, "O_O_bonds": 0}, "structure_from_the_learned_potentials": {"cell_angstrom": [10.5, 10.5, 30.0], "elements": "Si O Si O O O O O O Si O O Si O O O Si O O O Si O O O Si O O O O O Si O Si Si Si Si Si Si O O O O O Si Si O O O Si O O Si O Si Si O O Si O Si O O O O Si O O O O O Si O O Hf O O O O O O O O Hf Hf O Hf O O Hf O O O O O O O O O Hf Hf Hf Hf Hf Hf Hf O Hf O O O O O Hf Hf Hf Hf O O O Hf O O O Hf O O O Hf O O O O O Hf Hf O O O O Hf O Hf O O Te Ba Te Ba O O O O Ba Te O O O O O O Te O O Ba", "tags": "00101001100001000111111100000101000011100011011011010110011001000110111021122122111211212121211222121211122111121121221122221122221212211212122111111111111111111111", "positions_angstrom": [[4.132, 8.754, 5.978], [2.688, 8.373, 5.276], [9.238, 7.013, 17.425], [7.721, 10.191, 6.339], [8.556, 8.765, 12.478], [3.812, 10.216, 6.586], [1.936, 1.716, 6.096], [2.16, 2.171, 10.607], [3.787, 8.455, 12.414], [5.612, 3.394, 6.69], [0.353, 2.418, 8.186], [10.269, 0.332, 6.692], [8.254, 7.881, 8.513], [0.099, 0.108, 15.656], [8.756, 3.938, 7.948], [3.432, 5.638, 8.396], [9.342, 2.672, 8.78], [6.308, 4.673, 10.634], [2.143, 6.379, 12.528], [9.24, 2.792, 10.349], [3.616, 6.952, 13.082], [3.764, 4.284, 10.343], [9.908, 7.192, 15.962], [1.357, 6.321, 9.993], [0.407, 1.832, 6.648], [3.043, 1.366, 8.366], [9.001, 9.326, 8.496], [4.945, 4.82, 6.266], [0.233, 7.231, 5.598], [1.392, 8.574, 11.448], [9.237, 6.753, 6.036], [3.444, 7.877, 9.895], [8.638, 3.799, 6.322], [2.546, 6.866, 9.021], [3.883, 5.871, 6.841], [1.753, 7.31, 6.123], [1.072, 6.956, 11.449], [3.397, 2.954, 11.223], [0.911, 0.06, 9.529], [9.83, 2.774, 5.821], [2.514, 5.866, 5.946], [5.71, 3.415, 8.294], [3.055, 3.156, 12.805], [0.936, 1.407, 16.058], [7.04, 8.724, 6.12], [4.817, 6.023, 12.488], [1.311, 4.976, 17.132], [8.46, 1.379, 8.302], [5.246, 3.691, 9.854], [0.469, 2.202, 12.811], [4.424, 7.41, 6.866], [8.513, 7.416, 11.674], [5.634, 8.903, 5.316], [6.198, 5.314, 12.135], [1.655, 2.819, 13.659], [9.16, 6.843, 7.659], [8.917, 5.226, 5.608], [2.256, 0.829, 9.676], [8.135, 7.468, 10.074], [3.354, 1.25, 6.797], [6.888, 8.104, 7.642], [6.526, 4.124, 13.242], [7.098, 3.296, 6.025], [4.581, 2.198, 6.286], [8.854, 0.055, 7.452], [10.294, 2.64, 16.188], [4.95, 2.362, 10.862], [1.863, 7.658, 7.743], [1.856, 1.426, 17.358], [3.52, 7.079, 14.644], [3.002, 8.91, 11.068], [8.114, 7.74, 5.373], [9.302, 1.491, 24.67], [6.978, 1.386, 19.52], [8.238, 4.825, 21.026], [6.493, 1.488, 24.72], [9.303, 4.993, 24.667], [8.22, 8.608, 21.036], [1.563, 3.24, 22.908], [4.059, 8.489, 24.671], [5.519, 8.446, 20.904], [0.612, 3.146, 19.175], [1.744, 8.551, 19.27], [0.098, 10.238, 24.296], [1.124, 4.268, 14.323], [4.334, 3.263, 20.612], [4.053, 1.496, 24.666], [8.706, 5.444, 17.595], [7.931, 1.49, 23.197], [7.608, 1.588, 13.659], [4.094, 6.739, 22.711], [10.019, 6.646, 11.83], [9.309, 8.492, 24.67], [3.288, 3.629, 18.818], [6.023, 2.582, 15.744], [4.051, 4.993, 24.671], [6.492, 4.989, 24.721], [4.088, 3.247, 22.711], [7.187, 4.888, 19.022], [5.348, 6.74, 24.296], [6.954, 8.622, 19.297], [2.682, 4.991, 23.195], [9.61, 3.214, 20.602], [9.473, 6.786, 20.622], [4.302, 6.787, 20.526], [6.814, 3.24, 22.907], [0.1, 6.74, 24.292], [8.152, 3.087, 19.085], [2.97, 10.211, 19.267], [8.217, 1.499, 21.111], [7.698, 6.713, 19.59], [9.34, 3.239, 22.713], [1.675, 4.903, 19.23], [1.612, 1.322, 19.34], [7.93, 4.99, 23.196], [4.409, 10.2, 20.631], [9.342, 10.238, 22.712], [1.244, 4.991, 24.718], [2.049, 1.84, 14.888], [9.644, 10.168, 20.6], [1.243, 1.489, 24.724], [6.5, 8.492, 24.722], [6.817, 10.239, 22.904], [5.343, 3.24, 24.294], [5.481, 4.985, 20.269], [5.518, 1.56, 20.928], [6.818, 6.741, 22.91], [5.35, 10.238, 24.295], [1.567, 10.24, 22.908], [4.093, 10.237, 22.714], [0.208, 5.152, 20.6], [9.343, 6.742, 22.71], [0.193, 1.402, 20.874], [2.686, 8.491, 23.197], [2.679, 1.491, 23.197], [2.954, 1.659, 20.949], [2.967, 4.882, 21.046], [1.569, 6.742, 22.902], [5.195, 7.498, 18.681], [0.094, 3.239, 24.297], [0.281, 8.399, 20.818], [7.935, 8.49, 23.198], [1.25, 8.489, 24.72], [2.976, 8.45, 21.023], [5.945, 2.334, 13.867], [9.796, 0.327, 11.322], [4.598, 3.446, 17.167], [9.258, 3.95, 12.45], [5.778, 4.874, 17.429], [0.466, 10.165, 18.999], [5.507, 2.566, 18.576], [8.056, 8.138, 17.54], [8.005, 9.631, 15.438], [10.45, 4.532, 15.94], [5.746, 10.285, 19.082], [2.698, 8.426, 17.241], [7.492, 6.28, 12.301], [10.373, 7.179, 18.646], [8.24, 10.342, 19.104], [2.695, 6.666, 19.217], [4.383, 7.52, 16.838], [5.472, 8.872, 16.203], [3.289, 10.405, 10.627], [1.338, 8.496, 15.026]]}, "structure_after_r2SCAN": {"cell_angstrom": [10.5, 10.5, 30.0], "elements": "Si O Si O O O O O O Si O O Si O O O Si O O O Si O O O Si O O O O O Si O Si Si Si Si Si Si O O O O O Si Si O O O Si O O Si O Si Si O O Si O Si O O O O Si O O O O O Si O O Hf O O O O O O O O Hf Hf O Hf O O Hf O O O O O O O O O Hf Hf Hf Hf Hf Hf Hf O Hf O O O O O Hf Hf Hf Hf O O O Hf O O O Hf O O O Hf O O O O O Hf Hf O O O O Hf O Hf O O Te Ba Te Ba O O O O Ba Te O O O O O O Te O O Ba", "tags": "00101001100001000111111100000101000011100011011011010110011001000110111021122122111211212121211222121211122111121121221122221122221212211212122111111111111111111111", "positions_angstrom": [[4.132, 8.754, 5.978], [2.688, 8.373, 5.276], [9.832, 6.826, 17.327], [7.721, 10.191, 6.339], [8.571, 8.689, 12.493], [3.812, 10.216, 6.586], [1.936, 1.716, 6.096], [2.211, 2.164, 10.566], [3.825, 8.409, 12.43], [5.612, 3.394, 6.69], [0.353, 2.418, 8.186], [10.269, 0.332, 6.692], [8.254, 7.881, 8.513], [0.148, -0.008, 15.666], [8.756, 3.938, 7.948], [3.432, 5.638, 8.396], [9.342, 2.672, 8.78], [6.418, 4.604, 10.59], [2.218, 6.321, 12.504], [9.268, 2.79, 10.349], [3.714, 6.856, 13.037], [3.858, 4.217, 10.376], [10.543, 7.04, 15.892], [1.371, 6.311, 9.993], [0.407, 1.832, 6.648], [3.043, 1.366, 8.366], [9.001, 9.326, 8.496], [4.945, 4.82, 6.266], [0.233, 7.231, 5.598], [1.435, 8.545, 11.468], [9.237, 6.753, 6.036], [3.46, 7.869, 9.89], [8.638, 3.799, 6.322], [2.546, 6.866, 9.021], [3.883, 5.871, 6.841], [1.753, 7.31, 6.123], [1.125, 6.93, 11.466], [3.52, 2.823, 11.172], [0.916, 0.036, 9.524], [9.83, 2.774, 5.821], [2.514, 5.866, 5.946], [5.71, 3.415, 8.294], [3.314, 2.836, 12.777], [1.116, 1.216, 16.018], [7.04, 8.724, 6.12], [4.911, 5.993, 12.354], [1.851, 4.741, 17.096], [8.46, 1.379, 8.302], [5.326, 3.648, 9.848], [0.628, 2.136, 12.78], [4.424, 7.41, 6.866], [8.564, 7.355, 11.662], [5.634, 8.903, 5.316], [6.288, 5.241, 12.086], [1.899, 2.572, 13.62], [9.16, 6.843, 7.659], [8.917, 5.226, 5.608], [2.259, 0.803, 9.669], [8.155, 7.448, 10.071], [3.354, 1.25, 6.797], [6.888, 8.104, 7.642], [6.551, 4.038, 13.188], [7.098, 3.296, 6.025], [4.581, 2.198, 6.286], [8.854, 0.055, 7.452], [10.679, 2.567, 16.226], [5.059, 2.254, 10.748], [1.863, 7.658, 7.743], [2.172, 1.021, 17.206], [3.733, 6.895, 14.605], [3.033, 8.883, 11.086], [8.114, 7.74, 5.373], [9.986, 1.151, 24.567], [7.634, 1.052, 19.379], [8.908, 4.507, 20.919], [7.177, 1.148, 24.617], [9.987, 4.653, 24.565], [8.867, 8.273, 20.936], [2.247, 2.899, 22.806], [4.743, 8.149, 24.568], [6.156, 8.092, 20.779], [1.252, 2.8, 19.088], [2.366, 8.201, 19.224], [0.782, 9.898, 24.194], [1.647, 4.03, 14.352], [4.965, 2.91, 20.531], [4.738, 1.156, 24.563], [9.371, 5.217, 17.482], [8.615, 1.15, 23.094], [7.935, 1.612, 13.172], [4.778, 6.398, 22.608], [10.072, 6.616, 11.823], [9.993, 8.151, 24.568], [3.937, 3.182, 18.711], [6.499, 2.292, 15.442], [4.734, 4.653, 24.569], [7.176, 4.649, 24.619], [4.772, 2.906, 22.608], [7.847, 4.582, 18.911], [6.032, 6.4, 24.194], [7.572, 8.289, 19.202], [3.366, 4.651, 23.092], [10.256, 2.879, 20.5], [10.119, 6.467, 20.522], [4.942, 6.437, 20.413], [7.498, 2.9, 22.805], [0.784, 6.4, 24.19], [8.791, 2.779, 18.987], [3.598, 9.882, 19.152], [8.878, 1.167, 20.992], [8.327, 6.391, 19.5], [10.024, 2.898, 22.611], [2.346, 4.515, 19.112], [2.23, 0.968, 19.212], [8.614, 4.65, 23.094], [5.039, 9.874, 20.514], [10.026, 9.898, 22.61], [1.928, 4.65, 24.616], [2.197, 1.455, 14.757], [10.284, 9.829, 20.508], [1.927, 1.149, 24.621], [7.184, 8.151, 24.62], [7.501, 9.899, 22.802], [6.027, 2.9, 24.192], [6.128, 4.605, 20.104], [6.183, 1.253, 20.775], [7.502, 6.401, 22.808], [6.034, 9.898, 24.192], [2.251, 9.9, 22.806], [4.777, 9.896, 22.611], [0.858, 4.846, 20.429], [10.027, 6.401, 22.608], [0.858, 1.059, 20.761], [3.37, 8.151, 23.094], [3.363, 1.15, 23.095], [3.616, 1.301, 20.852], [3.637, 4.531, 20.945], [2.253, 6.402, 22.8], [5.783, 7.134, 18.535], [0.778, 2.898, 24.194], [0.94, 8.062, 20.789], [8.619, 8.15, 23.095], [1.934, 8.148, 24.617], [3.644, 8.118, 20.918], [6.238, 2.142, 13.578], [9.763, 0.313, 11.334], [5.28, 3.11, 16.996], [9.46, 3.926, 12.483], [6.468, 4.512, 17.295], [1.095, 9.798, 18.925], [6.207, 2.09, 18.236], [8.551, 7.829, 17.394], [8.324, 9.254, 15.238], [10.97, 4.429, 15.886], [6.374, 9.942, 18.98], [3.293, 8.079, 17.23], [7.592, 6.184, 12.29], [10.912, 7.028, 18.569], [8.871, 9.994, 19.009], [3.309, 6.31, 19.144], [4.87, 7.096, 16.744], [5.91, 8.408, 16.002], [3.296, 10.384, 10.64], [1.93, 8.683, 15.203]]}, "run_times": ["melt and quench of 2 cells with the learned potential PET-MAD, 64 runs (164 atoms): 2,436 to 5,922 s each on 4 vCPUs (AMD EPYC, Intel Xeon).", "r²SCAN relaxation, 127 runs (164 atoms): 134 to 1,048 s each on 16 vCPUs (AMD EPYC, Intel Xeon).", "HSE06 single point, 4 runs (164 atoms): 400 to 877 s each on 16 vCPUs (AMD EPYC, Intel Xeon)."]}